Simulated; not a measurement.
{"formula": "Zr6PtBi", "space_group": "Pm-3", "property": "Bader charges", "method": {"name": "r²SCAN, with Bader's analysis of the density", "program": "our DFT code", "known_error": "In our tests on over 100 crystals, our DFT code's and VASP's mean charges of an element differed by 0.01 e in the median, and by about 0.3 e at most, in perchlorates, where our DFT code's match a calculation with all the electrons."}, "notes": ["A Bader charge is not an oxidation state: in a salt it's usually smaller, and in an alloy it also counts how the atoms share the space.", "Our own script averages the atoms' charges, and gives any maximum of the density on a bond between two like atoms of a non-metal or metalloid to those atoms.", "Electrons between the atoms, as in an electride, count as an atom's unless the density has a maximum there.", "The values leave out spin–orbit coupling."], "structure": {"cell": {"a": 5.558}, "sites": [["Zr", "6f", 0.239, 0, 0.5], ["Pt", "1a", 0, 0, 0], ["Bi", "1b", 0.5, 0.5, 0.5]], "relaxed_in": "r²SCAN", "starting_structure": "a calculated one from the Alexandria database"}, "values": {"mean_charges_e": {"Zr": 0.69, "Pt": -2.63, "Bi": -1.53}, "mean_basin_volumes_Å3": {"Zr": 18.4, "Pt": 30.9, "Bi": 30.4}}, "ground_state": {"method": "r²SCAN", "program": "our DFT code", "energy_above_hull_meV_per_atom": 54, "magnetic_order": "none"}, "run_times": {"this_property": ["Our DFT code, r²SCAN single point with Bader charges (8 atoms, 500 k-points): 32 s on 4 vCPUs (Intel Xeon)."]}}